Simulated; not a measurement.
{"formula": "LaSbTe", "space_group": "Pnma", "property": "optical response and colour of a metal", "method": {"name": "r²SCAN+rVV10", "program": "dft", "known_error": "In our tests on 21 metals, its reflectance near 633 nm missed the measured one by 4 percentage points in the median, but by 19 to 28 in copper, TiN and AuAl₂, and in an earlier test by 38 in VN."}, "notes": ["The spectrum is that of independent particles, without local fields or spin–orbit coupling. The free electrons' damping isn't calculated, but taken as 0.1 eV. The transitions between bands are smeared by 0.1 eV, and their lifetimes, which would smooth peaks and dips, are left out.", "A reflectance is a flat surface's at normal incidence, and the colour is that of its mirror reflection in daylight. They and ε are means over polarisations. The film is free-standing and has that mean ε, and the sunlight is AM1.5G. The sphere is far smaller than the wavelength, and a value for a range is a mean over photon energy. The dip is the lowest clear local minimum from 390 to 750 nm, and its place is only rough.", "r²SCAN+rVV10 misplaces the f levels of La, so the transitions from or to them are unreliable."], "caution": "Some of these results are doubtful; see the notes after them.", "values": {"unscreened_plasma_energy_of_free_electrons_eV": null, "polarisation_of_plasmon_and_onset": "none, as they are those of the mean ε", "lowest_plasmon_eV": null, "interband_onset_eV": null, "reflectance_percent": {"450 nm": 40, "550 nm": 33, "633 nm": 40, "650 nm": 42}, "permittivity_at_633_nm": {"ε1": 3.1, "ε2": 7.4}, "dip_in_reflectance": {"wavelength_nm": 570, "reflectance_percent": 32}, "interband_ε2": {"0.5 eV": 44, "0.75 eV": 33, "1 eV": 29, "1.25 eV": 24, "1.5 eV": 14, "2 eV": 7.0, "3 eV": 11, "5 eV": 11}, "colour_CIELAB": {"L*": 65, "a*": 5, "b*": -5, "C*": 7}, "sunlight_absorbed_by_an_opaque_piece_percent": 54, "daylight_through_a_10_nm_film_percent": 49, "width_of_hyperbolic_range_eV": 0.0, "absorption_of_a_small_sphere_in_water_um2_per_um3": {"400 to 700 nm": 14, "700 to 1350 nm": 5.0}, "mean_interband_ε2_from_800_to_2500_nm": 28}, "structure": {"cell": {"a": 19.326, "b": 4.393, "c": 4.422}, "sites": [["La", "4c", 0.1396, 0.25, 0.2364], ["Sb", "4c", 0.0013, 0.25, 0.723], ["Te", "4c", 0.3135, 0.25, 0.2378]], "relaxed_in": "r²SCAN+rVV10", "starting_structure": "a calculated one from the Materials Project"}, "ground_state": {"method": "r²SCAN+rVV10", "program": "dft", "energy_above_hull_meV_per_atom": 0, "magnetic_order": "none"}, "notes_on_the_results": {"notes": ["In this method it is a semimetal, whose few free carriers depend on how the Fermi level is smeared. Their plasma energy comes out about 0.6 eV (0.3 along a, 0.7 along b and 0.6 along c), which is too rough to count as a value, and the plasmon gets none either.", "Up to 8 eV, the mean ε₂ of the transitions between bands has local peaks of 44 at 0.5 eV and 13 at 3.3 eV. It is already over 1 at 0.3 eV, the lowest energy that is looked at, so no onset is given.", "At 633 nm, by axis, ε is 12 + 4.4i along a, −0.94 + 7.4i along b and −1.9 + 10i along c. Depending on the polarisation, it reflects 33% along a, 40% along b and 47% along c, a contrast of 14 points.", "Between 0.5 and 5 eV, a small sphere of it in water absorbs with its most prominent peak at 2.00 eV, where its cross-section for each volume is 16 μm² per μm³ and ε is −0.24 + 7.0i for the polarisation that absorbs most. By 5 eV that cross-section has risen further, to 45. The sphere's plasmon needs ε₁ near −3.5 and a small ε₂.", "From 0.81 eV to 2.05 eV, ε₁ is negative for one polarisation and positive for another, and that is the widest of several such stretches. But to count as hyperbolic it has to be larger in size than ε₂ in both, and no such range is 0.05 eV wide. Within that stretch it comes nearest at 1.40 eV, where ε is 13 + 4.8i along a, −11 + 20i along b and −4.9 + 24i along c.", "The remaining notes are on the crystal's structure and ground state.", "The ground state's bands, in r²SCAN+rVV10, touch or overlap only slightly, and that functional can close a real gap."]}, "run_times": {"this_property": ["r²SCAN+rVV10 single point with independent-particle optics (12 atoms, 80 k-points, 149 empty bands): 94 min on 4 vCPUs (AMD EPYC)."]}}